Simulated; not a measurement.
{"formula": "FePd", "space_group": "P4/mmm", "property": "electric field gradients and quadrupole couplings", "method": {"name": "r²SCAN", "program": "dft", "known_error": "In our tests on 74 crystals, none a known magnet or with a U, 83 quadrupole couplings lay typically 10% from the measured ones, but small ones can be far off, and in four salts with nearly degenerate d orbitals Fe's Mössbauer splittings were mostly 1.6 to 3 times too large."}, "notes": ["The gradients are for atoms at rest. Vzz is the tensor's principal value of largest size.", "The gradients are those of the magnetic state, whose order, uneven filling of the orbitals or slight distortion can give a site a gradient or an asymmetry that the structure's symmetry forbids. Where it makes a site's atoms differ, the largest is given.", "The remaining notes are on the crystal's structure and ground state.", "r²SCAN puts the magnetic metals Cr, Fe and Co too low in energy beside many of their compounds, so one that has been made can seem unstable, most of all where that element is among its competing phases.", "r²SCAN can give a metal moments that are too large, or that the real one lacks, and can choose the wrong order."], "values": {"sites": {"Fe": {"Vzz_1e21_V_per_m2": 3.53, "asymmetry": 0.0, "Vzz_axis": "along c"}, "Pd": {"Vzz_1e21_V_per_m2": null}}}, "structure": {"cell": {"a": 2.706, "c": 3.738}, "sites": [["Fe", "1a", 0, 0, 0], ["Pd", "1d", 0.5, 0.5, 0.5]], "relaxed_in": "r²SCAN", "starting_structure": "a calculated one from the Materials Project"}, "ground_state": {"method": "r²SCAN", "program": "dft", "energy_above_hull_meV_per_atom": 3, "magnetic_order": "ferromagnetic"}, "notes_on_the_results": {"notes": ["In 10²¹ V/m², Vzz comes out as +2.65 (asymmetry 0.00) at Pd. That isn't given as a value, since it's what is left of large parts that cancel, on which our codes have disagreed.", "By Löwdin's projections, Fe's d orbitals hold 6.54 electrons, and dxy + dx²−y² − (dxz + dyz)/2 − dz² is +0.22, with z along the axis of Vzz. These counts move charge from anions to cations, so they compare only between sites with like neighbours, and to about 0.03 electron. A positive imbalance makes Vzz more positive, but uneven p orbitals, which aren't counted, often outweigh it."]}, "run_times": {"this_property": ["r²SCAN single point with electric field gradients (2 atoms, 35,322 k-points, spin-polarised): 21 s on 16 vCPUs (AMD EPYC).", "r²SCAN single point with electric field gradients (2 atoms, 13,500 k-points, spin-polarised): 33 s on 4 vCPUs (AMD EPYC).", "r²SCAN single point (2 atoms, 7,514 k-points, spin-polarised): 17 s on 4 vCPUs (AMD EPYC).", "Together these used 8.9 vCPU-minutes."]}}